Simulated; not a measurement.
{"formula": "PtCu4Au3", "space_group": "I4/mmm", "property": "plasma frequency and Fermi velocity", "method": {"name": "r²SCAN", "program": "The DFT code and BoltzTraP2 26.3.1", "known_error": "In our tests on 28 metals, its plasma frequencies missed the measured ones by 13% in the median and were mostly too high, most of all in the magnets Fe and FeSn, at 1.7 and 2.6 times the measured."}, "notes": ["BoltzTraP2 interpolated the bands from 1066 irreducible k-points. The sums over the Fermi surface are at 300 K, without spin–orbit coupling. The plasma frequency is Drude's, unscreened. All electrons are taken to have one mean free path λ, which isn't calculated. Correlations that make electrons heavier are left out."], "structure": {"cell": {"a": 3.993, "c": 14.257}, "sites": [["Pt", "2a", 0, 0, 0], ["Cu", "8g", 0, 0.5, 0.1226], ["Au", "2b", 0, 0, 0.5], ["Au", "4e", 0, 0, 0.2487]], "relaxed_in": "r²SCAN", "starting_structure": "a calculated one from the Alexandria database"}, "values": {"plasma_frequency_eV": 6.87, "rms_fermi_velocity_1e5_m_per_s": 10.1, "resistivity_times_mean_free_path_1e-16_ohm_m2": 10.7, "lowest_plasma_frequency_eV": 6.79, "highest_plasma_frequency_eV": 7.05, "resistivity_times_mean_free_path_along_best_axis_1e-16_ohm_m2": 10.3, "resistivity_times_mean_free_path_along_worst_axis_1e-16_ohm_m2": 10.9}, "ground_state": {"method": "r²SCAN", "program": "dft", "energy_above_hull_meV_per_atom": 0, "magnetic_order": "none"}, "notes_on_the_results": {"notes": ["The plasma frequency is 6.79 eV in the ab plane and 7.05 along c, with a root mean square of 6.87. On their own k-mesh, these sums have 0.25 states per eV and atom at the Fermi level.", "The resistivity times λ is 10.9 × 10⁻¹⁶ Ω m² in the ab plane and 10.3 along c, with a harmonic mean of 10.7."]}, "run_times": {"this_property": ["r²SCAN single point with band energies, 2 runs (8 atoms, 400 k-points): 16 s (bands at 87 k-points) and 25 s (bands at 161 k-points) on 4 vCPUs (AMD EPYC).", "r²SCAN single point with band energies, 5 runs (8 atoms, 400 k-points): from 13 s (bands at 320 k-points) to 18 s (bands at 1,066 k-points) on 16 vCPUs (AMD EPYC), summing to 76 s.", "BoltzTraP2, band interpolation and Boltzmann transport, 4 runs (8 atoms, 6 bands): from 13 s (161 irreducible k-points) to 18 s (87 irreducible k-points) on 4 vCPUs (AMD EPYC), summing to 61 s.", "Together these used 27 vCPU-minutes."]}}